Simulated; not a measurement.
{"formula": "Ca2YNpN4", "space_group": "P2/m", "property": "effective masses", "method": {"name": "r²SCAN without spin–orbit coupling or phonons, as the bare bands' conductivity masses, averaged over each edge's carriers at 300 K", "program": "The DFT code and BoltzTraP2 26.3.1", "known_error": "We have no test on magnets or on f bands, whose masses depend strongly on the functional."}, "notes": ["A carrier's mass is the harmonic mean over directions.", "The distance to the next band is the least at one k-point, among the states within 0.1 eV of the edge.", "A density-of-states mass is that of one band with both spins which would hold as many carriers.", "The moments are held in their order, which a real crystal may have lost at 300 K. Another order, even of nearly the same energy, can halve or double a heavy mass.", "In reality an actinide's 5f bands are much changed by spin–orbit coupling and by correlation, which are left out, so the figures for any edge that is made of them are only a rough guide.", "Coordinates of k are in the reciprocal axes of the conventional cell.", "The remaining notes are on the crystal's structure and ground state.", "A partly filled 5f shell has several states in r²SCAN, and a calculation can end in one that is up to 0.1 eV per atom above the lowest, with another gap and another ranking of the magnetic orders.", "The ground state's moments on neptunium are the spins alone, without the orbital moments that spin–orbit coupling brings. The real moments on neptunium, and their order, may be quite different, or they may vanish.", "r²SCAN puts the filled 5f levels of neptunium too high and the empty ones too low, so the real gap may be much wider than r²SCAN's.", "r²SCAN can choose the wrong magnetic order, or give one to a crystal that really has none."], "caution": "Some of these results are doubtful; see the notes after them.", "values": {"electron_mass_mₑ": 1.4, "electron_masses_by_direction_mₑ": {"at 9° from a": 1.0, "along b": 1.4, "at 9° from the normal to the ab plane": 2.7}, "electron_density_of_states_mass_mₑ": 1.0, "effective_density_of_conduction_states_at_300_K_per_cm3": 2.6e+19, "conduction_bottom_at": "zone-boundary point k = (0, 0.5, 0.5)", "distance_to_the_next_conduction_band_of_its_spin_eV": 0.16, "distance_to_the_conduction_bottom_of_the_other_spin_eV": 0.23, "hole_mass_mₑ": 2.1, "hole_masses_by_direction_mₑ": {"along b": 0.8, "at 13° from [101]": 7.9, "at 14° from [10−1]": 31}, "hole_density_of_states_mass_mₑ": 2.6, "effective_density_of_valence_states_at_300_K_per_cm3": 1.1e+20, "valence_top_at": "Γ", "distance_to_the_next_valence_band_of_its_spin_eV": 0.65, "distance_to_the_valence_top_of_the_other_spin_eV": 1.29}, "structure": {"cell": {"a": 5.943, "b": 3.513, "c": 5.984, "beta": 108.34}, "sites": [["Ca", "1a", 0, 0, 0], ["Ca", "1e", 0.5, 0.5, 0], ["Y", "1f", 0, 0.5, 0.5], ["Np", "1g", 0.5, 0, 0.5], ["N", "2m", 0.2661, 0, 0.7116], ["N", "2n", 0.2633, 0.5, 0.2736]], "relaxed_in": "r²SCAN", "starting_structure": "a calculated one from the Alexandria database"}, "ground_state": {"method": "r²SCAN", "program": "dft", "energy_above_hull_meV_per_atom": 8, "magnetic_order": "ferromagnetic", "kind_of_order_is_decided_in_this_method": false}, "notes_on_the_results": {"notes": ["HSE06 puts the conduction bottom at Γ, so the electrons' masses may differ from these.", "HSE06 puts the valence top at zone-boundary point k = (0.5, 0.5, −0.5), so the holes' masses may differ from these.", "The gap of these bands, 0.33 eV, is well under HSE06's, 1.72, so their edges may be other states than the real ones, or have other shapes.", "The remaining notes are on the crystal's structure and ground state.", "The magnetic order is undecided, since the lowest states are too close to rank with confidence.", "The gap depends on the order: in r²SCAN and on the same k-points, another state, with opposed spins and no net moment, has a gap that is 0.13 eV wider."]}, "run_times": {"this_property": ["r²SCAN single point with band energies, 5 runs (8 atoms, 320 k-points, spin-polarised): from 31 s (bands at 255 k-points) to 49 s (bands at 320 k-points) on 16 vCPUs (Intel Xeon), summing to 3.3 min.", "BoltzTraP2, band interpolation and Boltzmann transport (8 atoms, 4 bands, 632 irreducible k-points): 8 s on 4 vCPUs (AMD EPYC).", "Together these used 53 vCPU-minutes."]}}